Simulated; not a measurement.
{"fragment": "IrO(CH2CHCHCH2)", "formula": "IrC4H6O", "face": "Ir(111)", "about": "Part of a network of reactions for the thermal atomic layer deposition of Ir on itself. The slab was cut from the crystal at rev-vdW-DF2's lattice (a = 3.859 Å), and is 11.1 Å thick, with its lowest 67% of atoms held. In rev-vdW-DF2's tests of this slab with Cl, CO and an adatom, a finer k-mesh than the energies' moved an energy of adsorption by up to 0.02 eV (1.0%), a wider cell (where the site was the same) by 0.05 eV (2.3%), and more held layers by 0.06 eV (2.9%), where the percentages are of those energies' mean size.", "method": "Plane-wave PAW DFT. rev-vdW-DF2 made the structures and vibrations, from starts that learned potentials proposed, and r²SCAN+rVV10, optB88-vdW and RPBE are single points on those structures. optB88-vdW is close kin to rev-vdW-DF2, so their agreement shows little, and RPBE has no dispersion, so it binds large fragments too weakly. A star marks what is adsorbed. Each fragment is alone in its cell on a clean face, where a film that grows is crowded and rough. Energies are electronic, with no zero-point energy unless they say so. The slab is Ir96, with its lowest 64 atoms held, in a cell of 1.03 nm² by 30 Å, with a dipole correction. Its k-mesh is 2×2 shifted for structures and 3×3 shifted for energies, which are extrapolated from a Gaussian smearing of 0.2 eV. Each energy had a search for lower electronic states. rev-vdW-DF2's also tested for a magnet, and the other methods have spin only where it found one. Free molecules and solids were relaxed in rev-vdW-DF2 too, in cells and meshes of their own, and each method has one cutoff for them and the slab. Atoms count as bonded within 1.22 times the sum of their covalent radii plus 0.1 Å, and hollows of different stacking aren't told apart. Wavenumbers are with the slab held still, so by the reduced mass the stretch of a bond to one of its atoms is too low, by up to about half where that atom is much the lighter.", "search": "The learned potential PET-MAD relaxed 112 starts, which were made by docking it at random sites. It then tried 96 changes to the lowest. Another learned potential relaxed 144 more starts. DFT relaxed 4 of the proposed structures.", "known_errors": ["Against 9 binding energies of H, O and small molecules on Ru, Rh and Ir, derived from measurements, the mean absolute error was 0.33 eV (29% of the mean size) in rev-vdW-DF2, 0.49 (43%) in r²SCAN+rVV10, 0.33 (29%) in optB88-vdW and 0.29 (25%) in RPBE. In rev-vdW-DF2, all of them were too strong. RPBE's error is mostly that of NH₃ and two alkanes, which it binds too weakly or not at all. In rev-vdW-DF2, 7 differences between them of over 0.2 eV (0.61 on average) were 25% off, and 100% had the right sign. So rev-vdW-DF2 missed our pass mark (0.2 eV and 25%, with differences under 50% off and 85% right in sign). Trends between faces are barely tested. No measured case had a halogen, a precursor or a large ligand, or was on Mo or a compound.", "In all 26 whole reactions that were checked against tabulated enthalpies (of metal halides, carbonyls and RuO₄), all four methods put the way from the gaseous precursor to the film too far uphill, by a mean 1.6 to 1.9 eV a molecule (47% to 57% of the mean size). Their spread doesn't show this error, and how it's shared among the steps is unknown.", "A random 75 early fragments were searched again, about three times as hard and from another seed. In rev-vdW-DF2 that found a state over 0.1 eV lower (3% of a mean formation energy) in 6 of them, by at most 0.8 eV. The larger ones among them had had about 50 to 65 starts on PET-MAD, where later ones have 112."], "formation_energy_eV": {"reaction": "Ir(solid) + 4 CH4(g) + H2O(g) → IrO(CH2CHCHCH2)* + 6 H2(g)", "rev-vdW-DF2": 4.18, "r²SCAN+rVV10": 4.37, "optB88-vdW": 4.09, "RPBE": 5.94, "range": "1.85 eV, 40% of their mean size (0.28 eV without RPBE)", "signs": "agree"}, "in_rev-vdW-DF2": {"bonded": "Ir to 3 Ir; C to 1 Ir (×3); O to 1 Ir", "bonds_to_the_slab_Å": {"Ir1–Ir(s)": [2.45, 2.5, 2.82], "C5–Ir(s)": [2.31], "C7–Ir(s)": [2.22], "C9–Ir(s)": [2.12], "O12–Ir(s)": [2.07]}, "own_bonds_Å": {"Ir1–C2": 2.05, "C2–C5": 1.47, "C5–C7": 1.43, "C7–C9": 1.49, "Ir1–O12": 1.82}, "bader_charge_e": -0.35, "bader_charges_e": {"Ir1": 0.55, "C2": -0.14, "C5": -0.08, "C7": -0.07, "C9": -0.1, "O12": -0.74}, "work_function_eV": {"clean": 5.75, "with_it": 4.76}, "d_band_centre_of_the_bonded_atoms_when_clean_eV": -2.13, "largest_move_of_a_slab_atom_Å": 0.34, "wavenumbers_cm-1": "82 86 110 136 143 171 175 290 308 319 415 482 538 586 689 716 725 877 918 938 1003 1032 1037 1063 1134 1199 1275 1382 1405 1420 2930 2959 2995 3000 3021 3031", "poses_and_their_eV_above_it_on_the_structures_mesh": [["Ir to 3 Ir; C to 1 Ir (×3); O to 1 Ir", 0.0], ["Ir to 3 Ir; C to 1 Ir (×3)", 0.2], ["Ir to 3 Ir; C to 1 Ir; O to 1 Ir", 0.28]], "structure_Å": "Ir1 0.00 0.00 1.98; C2 1.40 -0.59 3.36; H3 2.14 0.19 3.58; H4 0.85 -0.91 4.27; C5 1.90 -1.74 2.58; H6 1.27 -2.63 2.63; C7 3.27 -1.99 2.26; H8 4.00 -1.23 2.56; C9 3.74 -3.39 2.17; H10 3.06 -4.11 2.63; H11 4.77 -3.52 2.55; O12 -1.55 0.94 2.14; Ir(s) -0.43 -1.49 0.03; Ir(s) -1.83 1.02 0.09; Ir(s) 1.05 1.05 0.03; Ir(s) 2.33 -1.41 0.34; Ir(s) 3.72 -3.76 0.08"}, "run_times": ["a search for a fragment's poses with the learned potential PET-MAD (108 atoms): 709 s on 16 vCPUs (AMD EPYC).", "relaxations with a learned potential, and not DFT (108 atoms): 19 s on one shared H100.", "rev-vdW-DF2 relaxation of a slab, 5 runs (96 to 108 atoms): 58 to 1,242 s each on 16 vCPUs (AMD EPYC, Intel Xeon).", "rev-vdW-DF2 single point on a slab, with a search for lower electronic states, 3 runs (96 to 108 atoms): 37 to 642 s each on 16 vCPUs (AMD EPYC).", "r²SCAN+rVV10 single point on a slab, with a search for lower electronic states, 2 runs (96 to 108 atoms): 257 to 276 s each on 16 vCPUs (AMD EPYC).", "optB88-vdW single point on a slab, with a search for lower electronic states, 2 runs (96 to 108 atoms): 70 to 83 s each on 16 vCPUs (AMD EPYC).", "RPBE single point on a slab, with a search for lower electronic states, 2 runs (96 to 108 atoms): 52 to 93 s each on 16 vCPUs (AMD EPYC, Intel Xeon).", "rev-vdW-DF2 force constants of an adsorbate by finite differences in the DFT code, 2 runs (108 atoms): 932 to 2,115 s each on 16 vCPUs (AMD EPYC, Intel Xeon)."]}